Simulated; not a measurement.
{"formula": "CaTiF5", "space_group": "C2/c", "property": "relaxed structure and formation energy", "method": {"name": "r²SCAN+U (U = 1.4 eV on Ti)", "program": "dft", "known_error": "On oxides and halides with a U in our tests, it missed measured formation enthalpies by 0.03 eV per atom and volumes by 1% on average. Its competing phases and elements may have used any of our builds. Put on one zero, their energies agreed within 0.13 meV per atom in nine of ten, but about one magnetic run in fifty ended in another state."}, "notes": ["A learned potential took the relaxation's first steps, and DFT finished it. No distortion of lower symmetry was looked for, except any that an order of spins or orbitals brings, so the crystal may be unstable against one.", "The hull is built from a list of measured and predicted phases of these elements, in the same method. Most of those were relaxed by a learned potential and then loosely by DFT, which in a few left the potential's cell as it was.", "The energies of the metals with a U, and of O₂, F₂ and Cl₂, each have a shift that is fitted to measured formation enthalpies.", "In our tests on fluorides of Cr and Co, the method favoured the metal's higher valence by about 0.2 eV per metal atom, which bears on the energy above the hull.", "A label such as F1 counts that element's sites, in the structure's order.", "The formation energy is relative to fcc Ca, Ti's fitted energy and F₂'s fitted energy.", "In our tests on five chlorides and bromides, the gap in r²SCAN with a U was up to 1.5 eV too narrow. We have tested no fluoride, whose gap may be several eV too narrow.", "r²SCAN+U can choose the wrong magnetic order, or give one to a crystal that really has none.", "A U can give moments to a compound with one d electron that really has none, as it does the metal SrVO₃, and VO₂, whose ions really pair."], "caution": "Some of these results are doubtful; see the notes after them.", "structure": {"cell": {"a": 9.088, "b": 6.613, "c": 7.679, "beta": 114.88}, "sites": [["Ca", "4e", 0, 0.4579, 0.25], ["Ti", "4a", 0, 0, 0], ["F", "4e", 0, 0.0966, 0.25], ["F", "8f", 0.0115, 0.3013, 0.9688], ["F", "8f", 0.2295, 0.021, 0.6191]], "relaxed_in": "r²SCAN+U (U = 1.4 eV on Ti)", "before_relaxation": {"source": "a measured one from the Crystallography Open Database", "space_group": "C2/c", "cell": {"a": 9.07, "b": 6.614, "c": 7.696, "beta": 115.02}, "sites": [["Ca", "4e", 0, 0.4582, 0.25], ["Ti", "4a", 0, 0, 0], ["F", "4e", 0, 0.0904, 0.25], ["F", "8f", 0.0111, 0.2993, 0.9691], ["F", "8f", 0.2289, 0.0206, 0.6182]]}}, "values": {"formation_energy_eV_per_atom": -3.929, "energy_above_hull_meV_per_atom": 0, "band_gap_eV": 2.07, "gap_is_direct": true, "least_direct_gap_eV": 2.07, "density_g_per_cm3": 2.9, "volume_Å3_per_atom": 14.95, "magnetic_order": "ferromagnetic", "kind_of_order_is_decided_in_this_method": false, "net_moment_μB_per_formula_unit": 1.0, "dimensions_of_bonding": 3, "is_polar": false, "nearest_neighbours_Å": {"Ti–F": 1.9, "Ca–F": 2.23}, "neighbours": {"Ca": "7 F at 2.23 to 2.44 Å [distorted CaF₇ pentagonal bipyramid]", "Ti": "6 F (2 at 1.90, 2 at 2.01 and 2 at 2.02 Å) [TiF₆ octahedron, angles 80 to 100°]", "F1": "2 Ti at 2.02 Å (143° apart) and 1 Ca at 2.39 Å", "F2": "1 Ti at 2.01 Å and 2 Ca at 2.29 and 2.44 Å", "F3": "1 Ti at 1.90 Å and 1 Ca at 2.23 Å"}, "shortest_distances_of_other_pairs_Å": {"Ca–Ti": 3.59, "Ti–Ti": 3.84, "Ca–Ca": 3.88}, "lowest_mixture_of_other_formulas": [{"formula": "TiF3", "space_group": "C2/c", "share_of_atoms": 0.571, "formation_energy_eV_per_atom": -3.682, "structure_is_from": "the Materials Project"}, {"formula": "CaF2", "space_group": "Fm-3m", "share_of_atoms": 0.429, "formation_energy_eV_per_atom": -4.259, "structure_is_from": "the Materials Project"}], "energy_above_that_mixture_meV_per_atom": 0}, "measured": ["Measured at 293 K: a = 9.070 Å, b = 6.614 Å, c = 7.696 Å and β = 115.02° (Eicher and Greedan, Journal of Solid State Chemistry, 1984; COD 1545629). The relaxed volume is 0.1% larger. In the measured cell, the relaxed fractional coordinates put every atom within 0.05 Å of its measured place.", "Measured: volume 14.94 Å³/atom (293 K, diffraction)."], "notes_on_the_results": {"notes": ["Through its 7 F, Ca shares edges with 2 Ca and 2 Ti, and corners with 4 Ti. Through its 6 F, Ti shares edges with 2 Ca, and corners with 4 Ca and 2 Ti (Ti–F–Ti 143°).", "Another structure of this formula, one from the Materials Project in space group P2_1/c, lies 14 meV per atom above the crystal.", "The magnetic order is undecided, since the lowest states are too close to rank with confidence.", "Occupations of the d shells' natural orbitals, out of 1 for each spin, with U = 1.4 eV on Ti: Ti, majority 0.99, 0.21, 0.15, 0.11, 0.10 and minority 0.19, 0.15, 0.10, 0.09, 0.06.", "The electrons with a U may settle in several states, and this is the lowest that a search found in this cell.", "The band gap is direct, at the zone-boundary point k = (1, 0, 0). Both edges of the gap belong to the majority spin. Here k is in the reciprocal axes of the conventional cell."]}, "run_times": {"relaxation_and_ground_state": ["r²SCAN+U single point, 9 runs (14 atoms): from 8 s (48 k-points, light settings) to 16 s (4×4×4 k-mesh, spin-polarised, light settings) on 4 vCPUs (AMD EPYC), summing to 1.9 min.", "r²SCAN+U single point, 11 runs (spin-polarised): from 7 s (28 atoms, 24 k-points, light settings) to 37 s (28 atoms, 96 k-points) on 16 vCPUs, summing to 3.2 min.", "r²SCAN+U search for the lowest filling of the orbitals, 2 runs (14 atoms, 15 k-points, spin-polarised, light settings): 9 to 85 s each on 4 vCPUs (AMD EPYC).", "r²SCAN+U relaxation (14 atoms, 48 k-points, spin-polarised, 6 steps): 12 s on 16 vCPUs (AMD EPYC).", "r²SCAN+U single point with band energies, 2 runs (14 atoms, 192 k-points, spin-polarised): 13 s (bands at 5 k-points) and 26 s (bands at 107 k-points) on 16 vCPUs (AMD EPYC).", "Together these used 79 vCPU-minutes."]}}